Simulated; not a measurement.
{"formula": "ScHf3", "space_group": "Imm2", "property": "optical response and colour of a metal", "method": {"name": "r²SCAN", "program": "dft", "known_error": "In our tests on 21 metals, its reflectance near 633 nm missed the measured one by 4 percentage points in the median, but by 19 to 28 in copper, TiN and AuAl₂, and in an earlier test by 38 in VN."}, "notes": ["The spectrum is that of independent particles, without local fields or spin–orbit coupling. The free electrons' damping isn't calculated, but taken as 0.1 eV. The transitions between bands are smeared by 0.1 eV, and their lifetimes, which would smooth peaks and dips, are left out.", "A reflectance is a flat surface's at normal incidence, and the colour is that of its mirror reflection in daylight. They and ε are means over polarisations. The film is free-standing and has that mean ε, and the sunlight is AM1.5G. The sphere is far smaller than the wavelength, and a value for a range is a mean over photon energy. The dip is the lowest clear local minimum from 390 to 750 nm, and its place is only rough.", "The lowest plasmon is taken as the first energy at which ε₁ rises through zero with an ε₂ under 2, or under 5 if that zero is sharp. The strongest peak of energy loss can lie far higher. Over 8 eV ε₁ often grazes zero, so the plasmon can be many eV wide, and another zero could have counted. Its energy hasn't been tested against measurement."], "values": {"unscreened_plasma_energy_of_free_electrons_eV": 3.21, "least_unscreened_plasma_energy_over_polarisations_eV": 2.67, "polarisation_of_plasmon_and_onset": "along a", "lowest_plasmon_eV": 8.79, "interband_onset_eV": null, "reflectance_percent": {"450 nm": 53, "550 nm": 57, "633 nm": 49, "650 nm": 49}, "permittivity_at_633_nm": {"ε1": 6.9, "ε2": 20}, "dip_in_reflectance": {"wavelength_nm": 690, "reflectance_percent": 48}, "interband_ε2": {"0.5 eV": 43, "0.75 eV": 41, "1 eV": 37, "1.25 eV": 26, "1.5 eV": 22, "2 eV": 21, "3 eV": 18, "5 eV": 6.1}, "colour_CIELAB": {"L*": 79, "a*": -7, "b*": 2, "C*": 7}, "sunlight_absorbed_by_an_opaque_piece_percent": 44, "daylight_through_a_10_nm_film_percent": 19, "width_of_hyperbolic_range_eV": 0.0, "absorption_of_a_small_sphere_in_water_um2_per_um3": {"400 to 700 nm": 12, "700 to 1350 nm": 5.6}, "mean_interband_ε2_from_800_to_2500_nm": 33}, "structure": {"cell": {"a": 3.217, "b": 10.079, "c": 5.591}, "sites": [["Sc", "2a", 0, 0, 0], ["Hf", "2b", 0, 0.5, 0.0031], ["Hf", "4d", 0, 0.2497, 0.6694]], "relaxed_in": "r²SCAN", "starting_structure": "a calculated one from the Alexandria database"}, "ground_state": {"method": "r²SCAN", "program": "dft", "energy_above_hull_meV_per_atom": 10, "magnetic_order": "none"}, "notes_on_the_results": {"notes": ["The free electrons' plasma energy is 3.21 eV (3.7 along a, 2.7 along b and 3.2 along c). The plasmon is given for light polarised along a, where the crystal conducts best. That polarisation's ε₁ first rises through zero at 0.75 eV, but with an ε₂ of 27 that is too damped to count as a plasmon. The lowest zero that is sharp, or has little loss, is the plasmon at 8.79 eV.", "Up to 8 eV, the mean ε₂ of the transitions between bands has a local peak of 26 at 2.2 eV. For light polarised along a, the ε₂ of the transitions between bands is already over 1 at 0.3 eV, the lowest energy that is looked at, so no onset is given. A clear window, in which it stays under 1 just above the plasmon, is looked for only where the plasmon lies under 5 eV.", "At 633 nm, by axis, ε is 7.9 + 15i along a, 3.4 + 29i along b and 9.3 + 17i along c. Depending on the polarisation, it reflects 44% along a, 58% along b and 46% along c, a contrast of 14 points.", "The absorption of a small sphere of it in water has no strong, clear peak between 0.5 and 5 eV, but rises to 80 μm² per μm³ by 5 eV. The sphere's plasmon needs ε₁ near −3.5 and a small ε₂.", "From 0.85 eV to 1.66 eV, ε₁ is negative for one polarisation and positive for another, and that is the widest of several such stretches. But to count as hyperbolic it has to be larger in size than ε₂ in both, and no such range is 0.05 eV wide. Within that stretch it comes nearest at 0.99 eV, where ε is 5.9 + 28i along a, −12 + 56i along b and 5.0 + 30i along c."]}, "run_times": {"this_property": ["r²SCAN single point with independent-particle optics (4 atoms, 800 k-points, 400-point k-mesh for the optics, 93 bands, k·p interpolation between the k-points): 63 s on 4 vCPUs (Intel Xeon)."]}}